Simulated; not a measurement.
{"formula": "Zr5Se8", "space_group": "Cm", "property": "orbital make-up of the electronic states", "method": {"name": "r²SCAN+rVV10, with Löwdin's projections of the states", "program": "our DFT code", "known_error": "In our tests on 61 crystals, our DFT code and VASP agreed within 0.05 eV on a centre and 1 point on a share nine times in ten, but another choice of orbitals often changes a share by 10 to 60% of itself, and typically moves a centre by 0.1 eV, or by 0.3 for an early metal's d and 0.7 for a metal's p."}, "notes": ["Our DFT code projects the states on free atoms' orbitals, made orthogonal by Löwdin's method, and our own script averages over energy, so counts and shares are approximate.", "A shell's centre is the mean energy of the middle 80% of its filled states, over all its element's atoms, and its marks are the means around their 10% and 90% points. Its count includes its share of the bonds, so a formally empty shell has one too.", "Energies are from the Fermi level, and states are counted down to −17 eV. A shell may have gaps between its marks, so its centre is a mean and needn't be a level. Weight in a distant band can pull a mark far out, and the centre too.", "Densities of states are of both spins, and are converged to about 5%, except beside narrow peaks and in dips. Those at the Fermi level are averaged over about 0.1 eV, so beside a steep edge they take in its tail.", "The rest of the states lies in shells that aren't named, such as most elements' outer s, or in no orbital, as between the atoms. Most metals' empty p shells aren't projected on, so their neighbours' counts and shares take in part of that weight.", "These states are calculated without spin–orbit coupling, which would split Se 4p."], "values": {"filled_shells": {"Zr 4d": {"electrons_per_atom": 2.9, "centre_eV": null, "lower_mark_eV": null, "upper_mark_eV": -0.4}, "Se 4p": {"electrons_per_atom": 4.5, "centre_eV": -3.79, "lower_mark_eV": -5.8, "upper_mark_eV": -2.0}}, "states_at_the_fermi_level_per_eV_per_atom": 0.45, "mean_states_per_eV_per_atom_in_ranges_from_the_fermi_level": {"−1.5 to 0 eV": 0.21, "−0.3 to 0 eV": 0.44, "0 to 0.3 eV": 0.48, "0 to 1.5 eV": 0.65}, "shares_at_the_fermi_level_percent": {"Zr 4d": 77, "Se 4p": 17, "the rest": 6}, "states_at_the_fermi_level_per_eV_per_atom_of_its_element": {"Zr 4d": 0.89, "Se 4p": 0.13}}, "structure": {"cell": {"a": 25.493, "b": 3.732, "c": 6.46, "beta": 94.16}, "sites": [["Zr", "2a", 0, 0, 0], ["Zr", "2a", 0.1227, 0, 0.3792], ["Zr", "2a", 0.2575, 0, 0.7576], ["Zr", "2a", 0.5058, 0, 0.4963], ["Zr", "2a", 0.7567, 0, 0.2555], ["Se", "2a", 0.0707, 0, 0.7045], ["Se", "2a", 0.1909, 0, 0.0654], ["Se", "2a", 0.3185, 0, 0.4405], ["Se", "2a", 0.4383, 0, 0.1493], ["Se", "2a", 0.5709, 0, 0.1602], ["Se", "2a", 0.6898, 0, 0.575], ["Se", "2a", 0.8194, 0, 0.9407], ["Se", "2a", 0.9405, 0, 0.6397]], "relaxed_in": "r²SCAN+rVV10", "starting_structure": "a calculated one from the Alexandria database"}, "ground_state": {"method": "r²SCAN+rVV10", "program": "our DFT code", "energy_above_hull_meV_per_atom": 78, "magnetic_order": "none"}, "notes_on_the_results": {"notes": ["Part of Zr 4d lies far down, among the s bands, which pull its lower mark down to −9.2 eV, and can pull its centre too, which comes out at −3.45 eV, so neither is given as a value.", "Within 1.5 eV of the Fermi level the density of states, per eV and atom and averaged over about 0.1 eV, is highest (1.16) at +1.25 eV. Within 1.5 eV of the Fermi level it is lowest (0.004) at −1.20 eV."]}, "run_times": {"this_property": ["Our DFT code, r²SCAN+rVV10 single point with density of states (13 atoms, 600 k-points, 3,240-point k-mesh for the density of states): 5.0 min on 16 vCPUs (AMD EPYC)."]}}